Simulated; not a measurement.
{"formula": "Sc3CoIn3Ge2", "space_group": "P-62m", "property": "relaxed structure and formation energy", "method": {"name": "r²SCAN", "program": "dft", "known_error": "On magnetic metals in our tests, it missed measured formation enthalpies by 0.08 eV per atom and volumes by 2% on average. Its competing phases and elements may have used any of our builds. Put on one zero, their energies agreed within 0.13 meV per atom in nine of ten, but about one magnetic run in fifty ended in another state."}, "notes": ["A learned potential took the relaxation's first steps, and DFT finished it. No distortion of lower symmetry was looked for, except any that an order of spins or orbitals brings, so the crystal may be unstable against one.", "The hull is built from a list of measured and predicted phases of these elements, in the same method. Most of those were relaxed by a learned potential and then loosely by DFT, which in a few left the potential's cell as it was.", "In our tests the cohesive energies of 22 transition metals missed by 0.4 eV per atom on average, and a compound carries its elements' errors in proportion.", "The states at the Fermi level are averaged over about 0.1 eV.", "Our list of phases has no other structure of this formula, so none was compared.", "r²SCAN puts the magnetic metals Cr, Fe and Co too low in energy beside many of their compounds, so one that has been made can seem unstable, most of all where that element is among its competing phases. In our tests, the formation energies of CoSb, Co₂P, Zr₂Co, HfCo₂, FeGe, FeSi and Cr₃Si lay about 0.1 to 0.2 eV per atom above measured ones, but those of Pt's alloys with Cr or Fe (CrPt₃, FePt, FePt₃ and Fe₃Pt) lay about as far below."], "caution": "Some of these results are doubtful; see the notes after them.", "values": {"formation_energy_eV_per_atom": -0.527, "energy_above_hull_meV_per_atom": 76, "cohesive_energy_eV_per_atom": 4.06, "band_gap_eV": 0.0, "states_at_fermi_level_per_eV_per_atom": 0.3, "unenhanced_sommerfeld_coefficient_mJ_per_K2_per_mol_of_atoms": 0.7, "density_g_per_cm3": 6.55, "volume_Å3_per_atom": 19.26, "magnetic_order": "antiferromagnetic", "kind_of_order_is_decided_in_this_method": true, "net_moment_μB_per_formula_unit": 0.0, "dimensions_of_bonding": 3, "is_polar": false, "nearest_neighbours_Å": {"Co–In": 2.65, "In–Ge": 2.71, "Sc–Co": 2.8}, "neighbours": {"Sc": "1 Co at 2.80 Å, 4 Ge at 2.95 Å and 6 In (4 at 3.17 and 2 at 3.23 Å)", "Co": "6 In at 2.65 Å and 3 Sc at 2.80 Å", "In": "2 Co at 2.65 Å, 2 Ge at 2.71 Å, 2 In at 2.99 Å and 6 Sc (4 at 3.17 and 2 at 3.23 Å) [distorted cuboctahedron]", "Ge": "3 In at 2.71 Å and 6 Sc at 2.95 Å"}, "shortest_distances_of_other_pairs_Å": {"Sc–Sc": 3.74}, "lowest_mixture_of_other_formulas": [{"formula": "ScIn3", "space_group": "Pm-3m", "share_of_atoms": 0.444, "formation_energy_eV_per_atom": -0.396, "structure_is_from": "the Materials Project"}, {"formula": "ScCoGe", "space_group": "Pnma", "share_of_atoms": 0.333, "formation_energy_eV_per_atom": -0.686, "structure_is_from": "the Materials Project"}, {"formula": "ScGe", "space_group": "Cmcm", "share_of_atoms": 0.222, "formation_energy_eV_per_atom": -0.895, "structure_is_from": "the Materials Project"}], "energy_above_that_mixture_meV_per_atom": 76}, "structure": {"cell": {"a": 7.049, "c": 4.029}, "sites": [["Sc", "3f", 0.397, 0, 0], ["Co", "1a", 0, 0, 0], ["In", "3g", 0.755, 0, 0.5], ["Ge", "2d", "1/3", "2/3", 0.5]], "relaxed_in": "r²SCAN", "before_relaxation": {"source": "a calculated one from the Alexandria database", "space_group": "P-62m", "cell": {"a": 7.099, "c": 4.033}, "sites": [["Sc", "3f", 0.3978, 0, 0], ["Co", "1a", 0, 0, 0], ["In", "3g", 0.755, 0, 0.5], ["Ge", "2d", "1/3", "2/3", 0.5]]}}, "notes_on_the_results": {"notes": ["The formation energy is relative to hcp Sc (ferromagnetic in r²SCAN, unlike the real metal; the moments lower that metal by about 40 meV per Sc atom), ferromagnetic fcc Co (lower in r²SCAN than its usual form), tetragonal In and diamond Ge.", "Only some starts reach its moments, and DFT often gives such a metal moments that the real one lacks, so this one's may not be real.", "Its electrons could fill whole bands, but these overlap the next by at least 1.09 eV."]}, "run_times": {"relaxation_and_ground_state": ["The learned potential PET-OMat, first guess at the structure, which DFT may not use (9 atoms): 10 s on 4 vCPUs (AMD EPYC).", "r²SCAN single point, 11 runs: from 15 s (9 atoms, 225 k-points, light settings) to 83 s (18 atoms, 5×5×5 k-mesh, spin-polarised, light settings) on 4 vCPUs (Intel Xeon), summing to 6.6 min.", "r²SCAN single point, 3 runs (18 atoms, spin-polarised): from 20 s (180 k-points, light settings) to 67 s (294 k-points) on 16 vCPUs, summing to 2.1 min.", "r²SCAN relaxation, 2 runs (9 atoms): 39 s (270 k-points, 5 steps) and 39 s (243 k-points, 4 steps) on 4 vCPUs (Intel Xeon).", "r²SCAN relaxation (18 atoms, 135 k-points, spin-polarised, 4 steps): 18 s on 16 vCPUs (AMD EPYC).", "r²SCAN single point with band energies (18 atoms, 294 k-points, bands at 78 k-points, spin-polarised): 37 s on 16 vCPUs (AMD EPYC).", "Together these used 81 vCPU-minutes."]}}